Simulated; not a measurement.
{"formula": "ZrAg2Zn", "space_group": "F-43m", "property": "orbital make-up of the electronic states", "method": {"name": "r²SCAN, with Löwdin's projections of the states", "program": "our DFT code", "known_error": "In our tests on 61 crystals, our DFT code and VASP agreed within 0.05 eV on a centre and 1 point on a share nine times in ten, but another choice of orbitals often changes a share by 10 to 60% of itself, and typically moves a centre by 0.1 eV, or by 0.3 for an early metal's d and 0.7 for a metal's p."}, "notes": ["Our DFT code projects the states on free atoms' orbitals, made orthogonal by Löwdin's method, and our own script averages over energy, so counts and shares are approximate.", "A shell's centre is the mean energy of the middle 80% of its filled states, over all its element's atoms, and its marks are the means around their 10% and 90% points. Its count includes its share of the bonds, so a formally empty shell has one too.", "In our tests against measurement (in arXiv:1505.05245 and arXiv:2007.11150), r²SCAN put the d states of Zn and Cd 1.6 to 3.2 eV too high.", "Energies are from the Fermi level, and states are counted down to −12 eV, or −17 for Zr 4d and Zn 3d. A shell may have gaps between its marks, so its centre is a mean and needn't be a level. Weight in a distant band can pull a mark far out, and the centre too.", "Densities of states are of both spins, and are converged to about 5%, except beside narrow peaks and in dips. Those at the Fermi level are averaged over about 0.1 eV, so beside a steep edge they take in its tail.", "The rest of the states lies in shells that aren't named, such as most elements' outer s, or in no orbital, as between the atoms. Most metals' empty p shells aren't projected on, so their neighbours' counts and shares take in part of that weight."], "structure": {"cell": {"a": 6.539}, "sites": [["Zr", "4a", 0, 0, 0], ["Ag", "4b", 0.5, 0.5, 0.5], ["Ag", "4c", 0.25, 0.25, 0.25], ["Zn", "4d", 0.75, 0.75, 0.75]], "relaxed_in": "r²SCAN", "starting_structure": "a calculated one from the Open Quantum Materials Database"}, "values": {"filled_shells": {"Zr 4d": {"electrons_per_atom": 3.6, "centre_eV": -1.88, "lower_mark_eV": -5.9, "upper_mark_eV": -0.3}, "Ag 4d": {"electrons_per_atom": 9.8, "centre_eV": -5.07, "lower_mark_eV": -6.1, "upper_mark_eV": -3.9}, "Zn 3d": {"electrons_per_atom": 9.9, "centre_eV": -7.39, "lower_mark_eV": -7.5, "upper_mark_eV": -7.1}}, "states_at_the_fermi_level_per_eV_per_atom": 0.39, "mean_states_per_eV_per_atom_in_ranges_from_the_fermi_level": {"−1.5 to 0 eV": 0.54, "−0.3 to 0 eV": 0.48, "0 to 0.3 eV": 0.28, "0 to 1.5 eV": 0.41}, "shares_at_the_fermi_level_percent": {"Zr 4d": 70, "Ag 4d": 8, "Zn 3d": 1, "the rest": 21}, "states_at_the_fermi_level_per_eV_per_atom_of_its_element": {"Zr 4d": 1.09, "Ag 4d": 0.062, "Zn 3d": 0.014}}, "ground_state": {"method": "r²SCAN", "program": "our DFT code", "energy_above_hull_meV_per_atom": 80, "magnetic_order": "none"}, "notes_on_the_results": {"notes": ["Within 1.5 eV of the Fermi level the density of states, per eV and atom and averaged over about 0.1 eV, is highest (1.03) at −0.60 eV. It stays above half of that from −0.83 to −0.28 eV. Within 1.5 eV of the Fermi level it is lowest (0.22) at +0.35 eV."]}, "run_times": {"this_property": ["Our DFT code, r²SCAN single point with density of states (4 atoms, 10×10×10 k-mesh, 17×17×17 k-mesh for the density of states): 16 s on 4 vCPUs (AMD EPYC)."]}}